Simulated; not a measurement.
{"formula": "YCuTe2", "space_group": "P2/m", "property": "orbital make-up of the electronic states", "method": {"name": "r²SCAN+rVV10, with Löwdin's projections of the states", "program": "our DFT code", "known_error": "In our tests on 61 crystals, our DFT code and VASP agreed within 0.05 eV on a centre and 1 point on a share nine times in ten, but another choice of orbitals often changes a share by 10 to 60% of itself, and typically moves a centre by 0.1 eV, or by 0.3 for an early metal's d and 0.7 for a metal's p."}, "notes": ["Our DFT code projects the states on free atoms' orbitals, made orthogonal by Löwdin's method, and our own script averages over energy, so counts and shares are approximate.", "A shell's centre is the mean energy of the middle 80% of its filled states, over all its element's atoms, and its marks are the means around their 10% and 90% points. Its count includes its share of the bonds, so a formally empty shell has one too.", "Energies are from the valence-band top, and states are counted down to −12 eV, or −17 for Y 4d, Te 5s and Te 5p. A shell may have gaps between its marks, so its centre is a mean and needn't be a level. Weight in a distant band can pull a mark far out, and the centre too.", "The shares of the highest filled and the lowest empty state are means over any states that are degenerate with them. Those within 0.3 eV can differ, since a flatter band nearby can outweigh that state.", "The rest of the states lies in shells that aren't named, such as most elements' outer s, or in no orbital, as between the atoms. Most metals' empty p shells aren't projected on, so their neighbours' counts and shares take in part of that weight.", "The d shell of Y is wide enough to take in part of the neighbours' states, so its weight in the filled states can be too high.", "These states are calculated without spin–orbit coupling, which would split Te 5p, and could mix or swap the make-up of the band edges.", "The remaining notes are on the crystal's structure and ground state.", "r²SCAN+rVV10 puts Cu's and Ag's filled d levels too high, so such a compound's gap is typically 0.6 to 1.1 eV too narrow, and can close.", "With spin–orbit coupling a gap in r²SCAN+rVV10 is usually too narrow, so it needn't be nearer the real one than the gap without."], "values": {"filled_shells": {"Y 4d": {"electrons_per_atom": 2.0, "centre_eV": null, "lower_mark_eV": null, "upper_mark_eV": -1.2}, "Cu 3d": {"electrons_per_atom": 9.8, "centre_eV": -2.68, "lower_mark_eV": -3.8, "upper_mark_eV": -1.4}, "Te 5s": {"electrons_per_atom": 1.7, "centre_eV": -11.51, "lower_mark_eV": -12.0, "upper_mark_eV": -9.3}, "Te 5p": {"electrons_per_atom": 4.6, "centre_eV": -3.06, "lower_mark_eV": -4.9, "upper_mark_eV": -1.1}}, "shares_within_0.3_eV_of_the_valence_band_top_percent": {"Te 5p": 73, "Cu 3d": 20, "Y 4d": 5, "Te 5s": 1, "the rest": 2}, "shares_within_0.3_eV_of_the_conduction_band_bottom_percent": {"Y 4d": 72, "Te 5p": 12, "Cu 3d": 5, "Te 5s": 1, "the rest": 11}, "shares_of_the_highest_filled_state_percent": {"Te 5p": 81, "Cu 3d": 16, "Te 5s": 1, "the rest": 3}, "shares_of_the_lowest_empty_state_percent": {"Y 4d": 82, "Te 5p": 6, "Cu 3d": 3, "the rest": 9}}, "structure": {"cell": {"a": 6.863, "b": 4.305, "c": 7.446, "beta": 90.74}, "sites": [["Y", "1a", 0, 0, 0], ["Y", "1f", 0, 0.5, 0.5], ["Cu", "2m", 0.3517, 0, 0.34], ["Te", "2m", 0.2622, 0, 0.6752], ["Te", "2n", 0.2665, 0.5, 0.1637]], "relaxed_in": "r²SCAN+rVV10", "starting_structure": "a calculated one from the Materials Project"}, "ground_state": {"method": "r²SCAN+rVV10", "program": "our DFT code", "energy_above_hull_meV_per_atom": 22, "magnetic_order": "none"}, "notes_on_the_results": {"notes": ["Part of Y 4d lies far down, among the s bands, which pull its lower mark down to −9.3 eV, and can pull its centre too, which comes out at −3.18 eV, so neither is given as a value."]}, "run_times": {"this_property": ["Our DFT code, r²SCAN+rVV10 single point with density of states (8 atoms, 140 k-points, 832-point k-mesh for the density of states): 23 s on 16 vCPUs (AMD EPYC)."]}}